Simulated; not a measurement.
{"material": "amorphous Si₅₆Al₂₂Zr₂₂ oxynitride with 22% N", "nominal_atomic_percent": {"Al": 8.14, "N": 13.86, "O": 49.14, "Si": 20.72, "Zr": 8.14}, "how_its_cells_were_made": "The learned potential PET-MAD-S 1.6 cooled 6 melts of about 100 atoms (starting temperature 3900 to 4300 K) at 86 to 95 K/ps, with its pressure corrected to DFT's, to 45% of their starting temperature, and then to 300 K in a few ps. VASP, in r²SCAN+rVV10 without spin, then relaxed each glass's atoms and volume at 0 K. Springs kept the hot anions from pairing. So fast a quench leaves more disorder than a real glass has, and the composition may really crystallise or unmix.", "cell": "Number 2 of 6. One cell's values scatter about the glass's.", "atoms_in_the_cell": {"Al": 8, "N": 14, "O": 49, "Si": 21, "Zr": 8}, "structure": {"method": "A learned potential's quench, last relaxed in r²SCAN+rVV10 by our DFT code.", "cubic_cell_side_angstrom": 10.801, "positions_angstrom": {"Al": [[5.82, 8.36, 2.74], [9.6, 8.35, 5.59], [10.69, 0.4, 5.08], [4.19, 4.9, 6.55], [9.72, 10.71, 7.67], [9.22, 4.09, 0.11], [3.36, 7.24, 8.61], [9.4, 2.3, 2.89]], "N": [[4.97, 5.75, 0.26], [1.21, 2.0, 9.03], [2.89, 1.33, 2.59], [0.25, 4.12, 10.77], [1.47, 9.66, 3.25], [2.38, 3.78, 3.54], [5.22, 2.76, 4.65], [1.53, 1.18, 4.76], [2.22, 10.52, 10.5], [6.94, 7.36, 1.65], [7.06, 9.92, 2.29], [4.13, 7.46, 2.56], [9.5, 0.52, 3.47], [6.31, 4.66, 2.44]], "O": [[10.5, 1.35, 6.63], [10.13, 7.71, 9.35], [3.39, 7.76, 10.38], [7.53, 7.15, 8.92], [2.27, 6.29, 4.19], [10.67, 0.78, 0.41], [9.71, 6.91, 6.6], [8.62, 5.51, 3.94], [7.99, 2.94, 4.01], [2.52, 4.24, 6.16], [3.39, 3.83, 1.16], [4.62, 5.65, 4.97], [0.21, 10.31, 8.94], [4.57, 10.58, 9.14], [9.21, 5.08, 9.17], [3.51, 8.07, 5.25], [8.92, 3.8, 1.98], [2.6, 4.27, 9.46], [5.83, 8.57, 4.45], [6.86, 4.75, 8.13], [7.08, 0.61, 4.7], [2.83, 0.66, 7.24], [0.57, 4.15, 7.9], [4.26, 6.16, 7.72], [8.65, 9.27, 7.83], [7.04, 0.5, 10.74], [7.55, 5.21, 0.03], [0.24, 4.88, 4.99], [4.75, 3.52, 7.55], [6.01, 1.68, 2.07], [1.6, 6.86, 8.68], [3.98, 10.44, 4.35], [0.14, 5.76, 2.54], [2.28, 6.28, 1.3], [4.07, 1.85, 10.51], [8.22, 9.0, 10.57], [4.78, 10.37, 0.93], [0.31, 2.62, 2.66], [6.42, 2.42, 9.11], [10.54, 7.45, 4.25], [8.55, 2.58, 10.56], [8.36, 9.08, 4.62], [7.16, 2.61, 6.51], [4.9, 9.82, 6.72], [8.59, 0.94, 8.53], [2.86, 8.91, 8.12], [10.46, 9.79, 6.1], [9.43, 8.83, 2.03], [0.81, 8.46, 0.92]], "Si": [[7.79, 4.36, 3.1], [3.76, 10.25, 7.8], [6.72, 2.18, 4.98], [3.84, 0.24, 10.53], [7.73, 1.54, 9.7], [1.73, 2.24, 3.42], [2.58, 0.08, 3.71], [3.87, 6.85, 4.22], [7.68, 5.6, 9.2], [0.91, 0.65, 9.95], [6.2, 0.3, 1.29], [7.99, 10.4, 3.81], [3.8, 6.81, 0.89], [6.33, 3.25, 7.72], [8.61, 8.36, 9.13], [1.07, 3.63, 9.39], [4.62, 9.26, 5.24], [6.39, 5.79, 1.17], [7.99, 8.66, 1.33], [1.88, 4.77, 4.77], [10.19, 5.88, 3.99]], "Zr": [[4.59, 2.9, 2.83], [1.29, 8.65, 9.76], [1.32, 7.64, 2.7], [1.52, 4.42, 1.53], [0.02, 10.27, 1.87], [10.65, 6.08, 8.05], [1.54, 2.14, 6.96], [4.31, 3.76, 10.14]]}}, "density": {"method": "The volume that VASP's r²SCAN+rVV10 gave after the learned potential's quench.", "known_error": "It was 4% from the measured density (root mean square) in 45 oxide glasses and dense films.", "g_per_cm3": 3.31}, "thermal_conductivity": {"method": "Calculated by the harmonic theory of Allen and Feldman, in r²SCAN+rVV10 without spin, by our plane-wave PAW DFT code. That relaxed the cell's atoms again at its volume, to 0.003 eV/Å, and found its force constants by perturbation theory, at 500 eV and Γ. They were interpolated to 4×4×4 wavevectors, with the long-ranged forces of the Born charges. A mode's diffusivity sums its couplings to the others by the heat flux, and we gave that sum's delta function a Gaussian's standard deviation of 1.5 meV, which is four spacings of the lower half of the modes. The modes have Bose–Einstein statistics, and the structure is frozen at every temperature. Anharmonicity, the long free paths of sound waves, any electrons' heat and a film's interfaces are left out.", "known_error": "It usually reads low, and it failed its check on films. For about 55 bulk oxide glasses at room temperature, it gave a median 0.8 of the measured value, and 0.65 to 1.1 for eight in ten. About a quarter of those were measured as diffusivities, which we multiplied by our own heat capacities. For 19 oxide and nitride films the median was 0.8 too, but that range was 0.5 to 1.6, and it predicted the changes between one laboratory's films no better than assuming none. In–Zn and In–Ga–Zn oxides read 0.45 to 0.75, and no oxide of Hf or Zr could be checked. Other temperatures are nearly unchecked, and the cold values can be much lower still, as Si₃N₄'s was at 100 K.", "at_300_k_w_per_m_k": 0.9, "along_x_y_and_z_at_300_k_w_per_m_k": [0.795, 0.988, 0.918], "by_temperature_w_per_m_k": {"100 K": 0.412, "150 K": 0.594, "200 K": 0.727, "250 K": 0.826, "300 K": 0.9, "400 K": 1.0, "500 K": 1.06, "600 K": 1.1}}, "dielectric_response": {"method": "Perturbation theory in r²SCAN+rVV10 by our DFT code, on a shifted 2×2×2 mesh, with the ions' part from the harmonic modes at Γ. One soft mode can dominate that part in a cell.", "known_error": "These weren't themselves checked against measurements. In 356 oxide cells both constants were a median 2% above those of a method in VASP, whose static constant erred by about 25% against measured oxides. That one was 1.6 to 1.8 times too high for five of nine films with much La or Zr, and only 0.4 to 0.6 of the four highest measured constants, those of Nb₂O₅, SrTa₂O₆, LaLuO₃ and a bismuth borate.", "electronic_dielectric_constant": 3.28, "static_dielectric_constant": 9.1, "mean_born_charges_e": {"Al": 2.87, "N": -2.35, "O": -1.93, "Si": 3.26, "Zr": 4.49}}, "run_times": ["r²SCAN+rVV10 relaxation, perturbation theory with a field and Allen–Feldman sums in our DFT code (100 atoms): 426 s on 16 vCPUs (AMD EPYC)."]}